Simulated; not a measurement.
{"formula": "YbRh2", "space_group": "Fd-3m", "property": "a calculation that gave no result", "of": {"calculation": "a slab", "settings": {"faces": 3, "most_electrons": 2100, "hybrid_electrons": 1200, "states": true, "thickness": 12, "hybrid": false}, "face": "(1 1 1)", "cut": "1 of 3"}, "method": {"name": "a slab, for the crystal as relaxed in r²SCAN", "program": "dft"}, "notes": ["The remaining notes are on the crystal's structure and ground state.", "r²SCAN binds trivalent Yb too weakly, by about 0.6 eV for each Yb atom beyond its usual error, and divalent YbCl₂ by 0.4, in our tests against measurement. It also puts Yb's filled 4f levels too high, which narrows the gap of a compound of divalent Yb or closes it.", "r²SCAN can give a metal moments that are too large, or that the real one lacks, and can choose the wrong order."], "caution": "Some of these results are doubtful; see the notes after them.", "structure": {"origin_choice": 2, "cell": {"a": 7.462}, "sites": [["Yb", "8a", 0.125, 0.125, 0.125], ["Rh", "16d", 0.5, 0.5, 0.5]], "relaxed_in": "r²SCAN", "starting_structure": "a measured one from the Crystallography Open Database"}, "ground_state": {"method": "r²SCAN", "program": "dft", "energy_above_hull_meV_per_atom": 0, "magnetic_order": "antiferromagnetic"}, "notes_on_the_results": {"notes": ["Those differ slightly, which adds to the error of any difference between the runs, and can by itself fail a check.", "The slab of (1 1 1) gave no values. A run needed more time or memory than it was given."]}, "run_times": {"this_calculation": ["The learned potential PET-OMat, first guess at the structure, which DFT may not use (12 atoms): 10 s on 4 vCPUs (AMD EPYC).", "The learned potential PET-OMat, screening and relaxations of candidate slabs, 3 runs (at most 96 atoms): from 48 s (1 face) to 2.4 min (7 faces) on 16 vCPUs (AMD EPYC), summing to 4.3 min.", "r²SCAN relaxation in a fixed cell, 4 runs (spin-polarised, cell with vacuum): from 4.5 min (48 atoms, 28 k-points, 5 steps) to 17 min (60 atoms, 16 k-points, 6 steps) on 16 vCPUs (AMD EPYC), summing to 45 min.", "r²SCAN single point, 9 runs (spin-polarised): from 51 s (12 atoms, 1,089 k-points) to 46 min (60 atoms, 36 k-points, cell with vacuum) on 16 vCPUs (AMD EPYC), summing to 90 min.", "r²SCAN relaxation in a fixed cell, with its SCF unconverged, 4 runs (spin-polarised, cell with vacuum): from 14 min (24 atoms, 49 k-points) to 79 min (48 atoms, 25 k-points) on 16 vCPUs (AMD EPYC), summing to 3.8 h.", "r²SCAN relaxation in a fixed cell, unfinished, 2 runs (36 atoms, 28 k-points, spin-polarised, cell with vacuum): 5.0 h each on 32 vCPUs (AMD EPYC).", "r²SCAN relaxation in a fixed cell, 2 runs (spin-polarised, cell with vacuum): 61 min (24 atoms, 49 k-points, 4 steps) and 3.3 h (48 atoms, 25 k-points, 5 steps) on 32 vCPUs (AMD EPYC).", "r²SCAN single point, with its SCF unconverged (24 atoms, 121 k-points, spin-polarised, cell with vacuum): 55 min on 16 vCPUs (AMD EPYC).", "r²SCAN single point (24 atoms, 121 k-points, spin-polarised, cell with vacuum): 87 min on 32 vCPUs (Intel Xeon).", "r²SCAN single point (24 atoms, 576 k-points, spin-polarised): 6.9 min on 16 vCPUs (AMD EPYC).", "Together these used 618 vCPU-hours."]}}